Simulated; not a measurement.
{"formula": "Cs2CuNbS4", "space_group": "Fddd", "property": "relaxed structure and formation energy", "method": {"name": "r²SCAN+rVV10", "program": "dft"}, "notes": ["A learned potential took the relaxation's first steps, and DFT finished it. No distortion of lower symmetry was looked for, except any that an order of spins or orbitals brings, so the crystal may be unstable against one.", "The hull is built from a list of measured and predicted phases of these elements, in the same method. Most of those were relaxed by a learned potential and then loosely by DFT, which in a few left the potential's cell as it was.", "In our tests the cohesive energies of 22 transition metals missed by 0.4 eV per atom on average, and a compound carries its elements' errors in proportion.", "The formation energy is relative to bcc Cs, fcc Cu, bcc Nb and orthorhombic S₈.", "Our list of phases has no other structure of this formula, so none was compared.", "r²SCAN+rVV10 puts Cu's and Ag's filled d levels too high, so such a compound's gap is typically 0.6 to 1.1 eV too narrow, and can close."], "structure": {"origin_choice": 2, "cell": {"a": 5.581, "b": 14.055, "c": 24.314}, "sites": [["Cs", "16g", 0.125, 0.125, 0.3008], ["Cu", "8a", 0.125, 0.125, 0.125], ["Nb", "8b", 0.125, 0.125, 0.625], ["S", "32h", 0.1212, 0.281, 0.8227]], "relaxed_in": "r²SCAN+rVV10", "before_relaxation": {"source": "a calculated one from the Alexandria database", "space_group": "Fddd", "origin_choice": 2, "cell": {"a": 5.628, "b": 14.53, "c": 25.177}, "sites": [["Cs", "16g", 0.125, 0.125, 0.3004], ["Cu", "8a", 0.125, 0.125, 0.125], ["Nb", "8b", 0.125, 0.125, 0.625], ["S", "32h", 0.1203, 0.2832, 0.8239]]}}, "values": {"formation_energy_eV_per_atom": -1.295, "energy_above_hull_meV_per_atom": 0, "cohesive_energy_eV_per_atom": 4.39, "band_gap_eV": 1.92, "gap_is_direct": false, "least_direct_gap_eV": 2.28, "density_g_per_cm3": 3.83, "volume_Å3_per_atom": 29.8, "magnetic_order": "none", "dimensions_of_bonding": 3, "is_polar": false, "nearest_neighbours_Å": {"Nb–S": 2.29, "Cu–S": 2.32, "Cs–S": 3.57}, "neighbours": {"Cs": "8 S (4 at 3.57, 2 at 3.61 and 2 at 3.78 Å)", "Cu": "4 S at 2.32 Å and 2 Nb at 2.79 Å [CuS₄ tetrahedron, angles 105 to 113°]", "Nb": "4 S at 2.29 Å and 2 Cu at 2.79 Å [NbS₄ tetrahedron, angles 106 to 113°]", "S": "1 Nb at 2.29 Å, 1 Cu at 2.32 Å (Nb–S–Cu 75°) and 4 Cs (2 at 3.57, 1 at 3.61 and 1 at 3.78 Å)"}, "lowest_mixture_of_other_formulas": [{"formula": "Cs3NbS4", "space_group": "Pnma", "share_of_atoms": 0.5, "formation_energy_eV_per_atom": -1.522, "structure_is_from": "Alexandria"}, {"formula": "CsCu2NbS4", "space_group": "Ama2", "share_of_atoms": 0.5, "formation_energy_eV_per_atom": -1.027, "structure_is_from": "our own calculations"}], "energy_above_that_mixture_meV_per_atom": -20}, "notes_on_the_results": {"notes": ["Through its 4 S, Cu shares edges with 2 Nb. Through its 4 S, Nb shares edges with 2 Cu. That count leaves out Cs.", "The relaxed crystal is itself among the listed phases, one from Alexandria.", "No moments survive from a start with parallel spins.", "The band gap is indirect, from a point near k = (0.55, 0, 0.04) to Γ. The least direct gap lies at a point near k = (0.53, 0, 0). Here k is in the reciprocal axes of the conventional cell."], "on_the_method": {"known_error": "On compounds with a large volume per atom in our tests, it missed measured formation enthalpies by 0.06 eV per atom and volumes by 1.7% on average. Its competing phases and elements may have used any of our builds. Put on one zero, their energies agreed within 0.13 meV per atom in nine of ten, but about one magnetic run in fifty ended in another state."}}, "run_times": {"relaxation_and_ground_state": ["The learned potential PET-MAD, first guess at the structure, which DFT may not use (16 atoms): 13 s on 4 vCPUs (Intel Xeon).", "r²SCAN+rVV10 single point (16 atoms, 20 k-points, spin-polarised): 35 s on 4 vCPUs (Intel Xeon).", "r²SCAN+rVV10 single point (16 atoms, 80 k-points): 11 s on 16 vCPUs (Intel Xeon).", "r²SCAN+rVV10 relaxation (16 atoms, 20 k-points, 5 steps): 19 s on 16 vCPUs (Intel Xeon).", "r²SCAN+rVV10 single point with band energies, 3 runs (16 atoms, 20 k-points): from 22 s (bands at 64 k-points) to 25 s (bands at 47 k-points) on 16 vCPUs (Intel Xeon), summing to 70 s.", "Together these used 30 vCPU-minutes."]}}